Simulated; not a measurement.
{"formula": "Sr2MgAg2", "space_group": "P4/mbm", "property": "Bader charges", "method": {"name": "r²SCAN, with Bader's analysis of the density", "program": "our DFT code", "known_error": "In our tests on over 100 crystals, our DFT code's and VASP's mean charges of an element differed by 0.01 e in the median, and by about 0.3 e at most, in perchlorates, where our DFT code's match a calculation with all the electrons."}, "notes": ["A Bader charge is not an oxidation state: in a salt it's usually smaller, and in an alloy it also counts how the atoms share the space.", "Our own script averages the atoms' charges, and gives any maximum of the density on a bond between two like atoms of a non-metal or metalloid to those atoms.", "Electrons between the atoms, as in an electride, count as an atom's unless the density has a maximum there."], "values": {"mean_charges_e": {"Sr": 1.29, "Mg": 0.37, "Ag": -1.48}, "mean_basin_volumes_Å3": {"Sr": 21.9, "Mg": 25.9, "Ag": 39.5}}, "structure": {"cell": {"a": 8.141, "c": 4.491}, "sites": [["Sr", "4g", 0.1757, 0.6757, 0], ["Mg", "2b", 0, 0, 0.5], ["Ag", "4h", 0.376, 0.876, 0.5]], "relaxed_in": "r²SCAN", "starting_structure": "a calculated one from the Alexandria database"}, "ground_state": {"method": "r²SCAN", "program": "our DFT code", "energy_above_hull_meV_per_atom": 30, "magnetic_order": "none"}, "notes_on_the_results": {"notes": ["The remaining notes are on the crystal's structure and ground state.", "Another structure of this formula, one from Alexandria in space group C2/m, lies 15 meV per atom below the crystal."]}, "run_times": {"this_property": ["Our DFT code, r²SCAN single point with Bader charges (10 atoms, 300 k-points): 37 s on 4 vCPUs (Intel Xeon)."]}}